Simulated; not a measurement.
{"formula": "Y2ZrS5", "space_group": "Pnma", "property": "phonon spectrum", "method": {"name": "harmonic phonons by finite displacements in r²SCAN", "program": "The DFT code for the forces and phonopy 4.13 for the interpolation, with our own scripts for the force constants and sums", "known_error": "In our tests of r²SCAN on insulators without moments, the highest optical frequency at Γ, without any longitudinal shift, was typically 1.3% from the measured one (91 crystals) and the entropy at 298 K 1.2% (62), with nine in ten within about 6 and 4%, but one soft polar mode was 30% too low."}, "notes": ["The force constants are from frozen waves at 8 distinct wavevectors, on a superlattice that is at least 14 Å across.", "The LO–TO splitting is from Born charges and ε∞ found by perturbation theory with r²SCAN.", "The optical frequencies at Γ are without the shift of the longitudinal modes.", "The sums over the modes are given whether or not the crystal survives to each temperature, and leave out anharmonicity and thermal expansion.", "An instability between the calculated wavevectors could be missed, as could a weak one to a uniform strain.", "The Debye temperature is that of a Debye spectrum with the same mean frequency, and can lie far from the usual one, which rests on the sound waves.", "The dispersion's lines are in the reciprocal axes of the conventional cell, and run from Γ up to the wave that doubles the primitive cell. A point with * is interpolated, which is least sure for the lowest branches, and can make a real mode imaginary. At ζ = 0 the longitudinal modes have their shift for that direction. Only the lowest and the highest modes are listed, and … stands for the rest.", "Wavevectors q are in the reciprocal axes of the conventional cell.", "The remaining notes are on the crystal's structure and ground state.", "The gap in r²SCAN is typically 20 to 30% too narrow, by our tests."], "values": {"has_imaginary_modes": false, "highest_frequency_cm-1": 372, "optical_frequencies_at_gamma_cm-1": [76, 82, 82, 89, 90, 94, 98, 99, 101, 103, 105, 113, 113, 119, 122, 123, 128, 134, 135, 136, 138, 144, 144, 145, 153, 155, 158, 163, 164, 164, 168, 171, 174, 177, 184, 187, 189, 193, 199, 199, 201, 201, 209, 210, 210, 211, 212, 212, 213, 215, 217, 221, 224, 227, 229, 233, 233, 236, 241, 246, 246, 252, 256, 260, 260, 262, 262, 265, 267, 271, 273, 282, 285, 290, 300, 300, 303, 308, 315, 316, 316, 316, 317, 320, 329, 333, 335, 339, 345, 352, 352, 355, 361], "highest_longitudinal_frequency_at_gamma_cm-1": 368, "frequencies_at_zone_boundary_cm-1": {"q = (1/2, 0, 0)": [46, 46, 47, 47, 77, 77, 88, 88, 95, 95, 104, 104, 110, 110, 111, 111, 118, 118, 121, 121, 131, 131, 132, 132, 143, 143, 151, 151, 159, 159, 164, 164, 169, 169, 170, 170, 182, 182, 191, 191, 197, 197, 202, 202, 206, 206, 211, 211, 212, 212, 214, 214, 217, 217, 220, 220, 229, 229, 235, 235, 246, 246, 250, 250, 253, 253, 255, 255, 265, 265, 273, 273, 280, 280, 282, 282, 296, 296, 301, 301, 314, 314, 320, 320, 321, 321, 329, 329, 331, 331, 348, 348, 350, 350, 361, 361], "q = (0, 1/2, 0)": [67, 67, 70, 70, 85, 85, 88, 88, 101, 101, 104, 104, 113, 113, 121, 121, 127, 127, 128, 128, 137, 137, 139, 139, 144, 144, 147, 147, 153, 153, 159, 159, 165, 165, 171, 171, 175, 175, 179, 179, 185, 185, 198, 198, 209, 209, 209, 209, 214, 214, 217, 217, 220, 220, 228, 228, 229, 229, 236, 236, 239, 239, 245, 245, 254, 254, 256, 256, 268, 268, 275, 275, 280, 280, 280, 280, 288, 288, 293, 293, 315, 315, 317, 317, 324, 324, 328, 328, 333, 333, 338, 338, 362, 362, 371, 371], "q = (1/2, 1/2, 0)": [67, 67, 67, 67, 80, 80, 80, 80, 112, 112, 112, 112, 120, 120, 120, 120, 125, 125, 125, 125, 136, 136, 136, 136, 141, 141, 141, 141, 158, 158, 158, 158, 168, 168, 168, 168, 177, 177, 177, 177, 193, 193, 193, 193, 210, 210, 210, 210, 215, 215, 215, 215, 225, 225, 225, 225, 232, 232, 232, 232, 242, 242, 242, 242, 254, 254, 254, 254, 270, 270, 270, 270, 282, 282, 282, 282, 291, 291, 291, 291, 316, 316, 316, 316, 325, 325, 325, 325, 337, 337, 337, 337, 366, 366, 366, 366], "q = (0, 0, 1/2)": [70, 70, 71, 71, 82, 82, 97, 97, 101, 101, 103, 103, 106, 106, 108, 108, 113, 113, 117, 117, 125, 125, 129, 129, 131, 131, 157, 157, 160, 160, 165, 165, 170, 170, 172, 172, 181, 181, 186, 186, 191, 191, 198, 198, 201, 201, 205, 205, 208, 208, 213, 213, 223, 223, 226, 226, 229, 229, 238, 238, 238, 238, 245, 245, 249, 249, 257, 257, 258, 258, 273, 273, 280, 280, 299, 299, 299, 299, 306, 306, 313, 313, 316, 316, 317, 317, 332, 332, 335, 335, 344, 344, 349, 349, 361, 361], "q = (1/2, 0, 1/2)": [78, 78, 78, 78, 82, 82, 87, 87, 95, 95, 104, 104, 107, 107, 112, 112, 112, 112, 118, 118, 130, 130, 132, 132, 134, 134, 149, 149, 157, 157, 161, 161, 170, 170, 176, 176, 181, 181, 183, 183, 194, 194, 200, 200, 204, 204, 205, 205, 206, 206, 207, 207, 222, 222, 229, 229, 230, 230, 234, 234, 241, 241, 247, 247, 250, 250, 251, 251, 262, 262, 272, 272, 286, 286, 296, 296, 301, 301, 305, 305, 312, 312, 314, 314, 317, 317, 331, 331, 336, 336, 342, 342, 350, 350, 362, 362], "q = (0, 1/2, 1/2)": [81, 81, 84, 84, 97, 97, 99, 99, 103, 103, 104, 104, 108, 108, 110, 110, 119, 119, 122, 122, 124, 124, 130, 130, 148, 148, 155, 155, 162, 162, 166, 166, 167, 167, 168, 168, 177, 177, 181, 181, 192, 192, 193, 193, 198, 198, 200, 200, 219, 219, 221, 221, 224, 224, 224, 224, 228, 228, 231, 231, 239, 239, 245, 245, 246, 246, 255, 255, 265, 265, 269, 269, 276, 276, 287, 287, 294, 294, 297, 297, 314, 314, 317, 317, 323, 323, 324, 324, 339, 339, 339, 339, 362, 362, 364, 364], "q = (1/2, 1/2, 1/2)": [87, 87, 87, 87, 95, 95, 95, 95, 104, 104, 104, 104, 109, 109, 109, 109, 111, 111, 111, 111, 138, 138, 138, 138, 153, 153, 153, 153, 158, 158, 158, 158, 168, 168, 168, 168, 180, 180, 180, 180, 190, 190, 190, 190, 201, 201, 201, 201, 220, 220, 220, 220, 223, 223, 223, 223, 228, 228, 228, 228, 239, 239, 239, 239, 255, 255, 255, 255, 267, 267, 267, 267, 281, 281, 281, 281, 296, 296, 296, 296, 315, 315, 315, 315, 326, 326, 326, 326, 338, 338, 338, 338, 362, 362, 362, 362]}, "dispersion_cm-1": {"(ζ, 0, 0)": {"ζ = 0": [0, 0, 0, 76, 82, 83, 89, 90, 94, 98, 99, 101, 103, 105, 113, 113, 119, "…", 345, 352, 352, 359, 361], "ζ = 1/4*": [24, 24, 38, 64, 71, 86, 89, 91, 98, 99, 101, 105, 106, 107, 108, "…", 347, 350, 352, 360, 361], "ζ = 1/2": [46, 46, 47, 47, 77, 77, 88, 88, 95, 95, 104, 104, 110, 110, 111, 111, 118, 118, 121, 121, 131, 131, 132, 132, 143, 143, 151, 151, 159, 159, "…", 329, 329, 331, 331, 348, 348, 350, 350, 361, 361]}, "(0, ζ, 0)": {"ζ = 0": [0, 0, 0, 76, 82, 83, 89, 90, 94, 98, 100, 101, 103, 105, 113, 113, 119, "…", 352, 352, 355, 361, 368], "ζ = 1/4*": [35, 37, 66, 82, 83, 85, 88, 90, 94, 95, 101, 103, 103, 109, 117, 119, "…", 345, 346, 363, 365, 371], "ζ = 1/2": [67, 67, 70, 70, 85, 85, 88, 88, 101, 101, 105, 105, 113, 113, 121, 121, 127, 127, 128, 128, 137, 137, 139, 139, 144, 144, 147, 147, 153, 153, "…", 328, 328, 333, 333, 338, 338, 362, 362, 371, 371]}, "(0, 0, ζ)": {"ζ = 0": [0, 0, 0, 76, 82, 83, 89, 90, 94, 98, 99, 102, 103, 105, 113, 113, 119, "…", 345, 352, 355, 361, 365], "ζ = 1/4*": [38, 39, 66, 79, 81, 84, 86, 91, 95, 96, 96, 100, 108, 111, 112, "…", 345, 350, 358, 359, 362], "ζ = 1/2": [70, 70, 71, 71, 82, 82, 97, 97, 101, 101, 103, 103, 106, 106, 108, 108, 113, 113, 117, 117, 125, 125, 129, 129, 131, 131, 157, 157, 160, 160, "…", 332, 332, 335, 335, 344, 344, 349, 349, 361, 361]}}, "density_of_states": {"bin_width_cm-1": 20, "percent_of_modes": [0, 0, 1, 2, 6, 9, 7, 6, 8, 7, 9, 9, 7, 5, 6, 6, 6, 3, 3]}, "mean_frequency_cm-1": 210, "mean_frequency_by_element_cm-1": {"Y": 138, "Zr": 173, "S": 245}, "debye_temperature_of_the_mean_frequency_K": 402, "widest_gap_cm-1": 0, "zero_point_energy_meV_per_atom": 39.0, "vibrational_free_energy_meV_per_atom": {"50 K": 39, "100 K": 36, "200 K": 22, "298 K": -3, "600 K": -119, "1000 K": -333}, "vibrational_entropy_J_per_K_mol_atoms": {"50 K": 1.9, "100 K": 7.7, "200 K": 19.5, "298 K": 28.1, "600 K": 44.7, "1000 K": 57.3}, "isochoric_heat_capacity_J_per_K_mol_atoms": {"50 K": 4.6, "100 K": 12.8, "200 K": 20.4, "298 K": 22.7, "600 K": 24.3, "1000 K": 24.7}, "isochoric_specific_heat_at_298_K_J_per_g_K": 0.423, "mean_on_site_force_constant_N_per_m": {"Y": 114, "Zr": 197, "S": 123}, "rms_displacement_along_one_axis_at_298_K_Å": {"Y": 0.082, "Zr": 0.073, "S": 0.082}, "rms_displacement_along_one_axis_at_0_K_Å": {"Y": 0.04, "Zr": 0.037, "S": 0.049}, "rms_displacement_by_axis_at_298_K_Å": {"Y": {"a": 0.085, "b": 0.078, "c": 0.082}, "Zr": {"a": 0.077, "b": 0.072, "c": 0.071}, "S": {"a": 0.084, "b": 0.082, "c": 0.079}}}, "structure": {"cell": {"a": 11.599, "b": 7.752, "c": 7.267}, "sites": [["Y", "8d", 0.1791, 0.0026, 0.0201], ["Zr", "4c", 0.494, 0.25, 0.0774], ["S", "4c", 0.208, 0.25, 0.3084], ["S", "4c", 0.3186, 0.25, 0.8305], ["S", "4c", 0.497, 0.25, 0.4487], ["S", "8d", 0.0949, 0.0366, 0.6597]], "relaxed_in": "r²SCAN", "starting_structure": "a calculated one from the Materials Project"}, "ground_state": {"method": "r²SCAN", "program": "dft", "energy_above_hull_meV_per_atom": 0, "magnetic_order": "none"}, "notes_on_the_results": {"notes": ["The zone's boundary is listed only where a wave doubles the cell. The softest mode there has 46% of its kinetic energy on Y, 34% on S and 21% on Zr, and moves the atoms mostly along b.", "The spectrum has no gap wider than 6 cm⁻¹."]}, "run_times": {"this_property": ["r²SCAN single point, 120 runs: from 26 s (32 atoms, 64 k-points) to 2.2 min (64 atoms, 32 k-points) on 16 vCPUs (AMD EPYC), summing to 2.6 h.", "r²SCAN DFPT permittivity and Born charges with their ground state (32 atoms, 24 k-points, further k-points of its own for the field's response): 1.8 min on 16 vCPUs (AMD EPYC).", "phonopy, phonon spectrum and thermal properties from given force constants (32 atoms): 11 s on 4 vCPUs (Intel Xeon).", "phonopy, phonon density of states from given force constants (32 atoms): 2 s on 4 vCPUs (Intel Xeon).", "phonopy, phonon dispersion from given force constants (32 atoms): 2 s on 4 vCPUs (Intel Xeon).", "Together these used 42 vCPU-hours."]}}